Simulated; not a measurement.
{"formula": "NaLiMnCl6", "space_group": "P312", "property": "refractive index and optical absorption", "method": {"name": "r²SCAN+U by independent particles, moved to HSE06's gap, without excitons, local fields, phonons or spin–orbit coupling", "program": "dft", "known_error": "We have no test on magnets, and in our tests on 54 other crystals with direct gaps over 1.2 eV, it missed the refractive index measured below the gap by 3% on average."}, "notes": ["In a magnet one shift for all transitions is crude, and those within an ion's own shell, which colour many such crystals, are missing.", "The onsets share the error of HSE06's gap. In our tests on 44 magnetic insulators of 3d metals, HSE06 missed the measured gap, mostly an edge of absorption, by 0.7 eV on average, and was usually too wide.", "The remaining notes are on the crystal's structure and ground state.", "In our tests on five chlorides and bromides, the gap in r²SCAN with a U was up to 1.5 eV too narrow.", "r²SCAN+U can choose the wrong magnetic order, or give one to a crystal that really has none."], "caution": "The crystal's structure or ground state is in some doubt; see the notes after the results.", "values": {"refractive_index_at_long_wavelengths": 2.01, "electronic_permittivity": 4.02, "refractive_index_at_589_nm": 2.3, "refractive_index_at_589_nm_by_polarisation": {"across c": 2.35, "along c": 2.2}, "birefringence_at_long_wavelengths": 0.055, "birefringence_at_589_nm": 0.144, "abbe_number": null, "onset_of_direct_absorption_at_1_per_μm_eV": 2.29, "onset_above_band_gap_eV": 0.17, "onset_of_direct_absorption_at_10_per_μm_eV": 2.4, "direct_absorption_at_589_nm_per_μm": 0, "efficiency_of_an_ideal_solar_cell_0.5_μm_thick_by_direct_absorption_percent": 15.2}, "structure": {"cell": {"a": 6.243, "c": 6.056}, "sites": [["Na", "1a", 0, 0, 0], ["Li", "1d", "1/3", "2/3", 0.5], ["Mn", "1f", "2/3", "1/3", 0.5], ["Cl", "6l", 0.3748, 0.0255, 0.7196]], "relaxed_in": "r²SCAN+U (U = 1.7 eV on Mn)", "starting_structure": "a calculated one from the Alexandria database"}, "ground_state": {"method": "r²SCAN+U", "program": "dft", "energy_above_hull_meV_per_atom": 27, "magnetic_order": "ferromagnetic", "kind_of_order_is_decided_in_this_method": false}, "notes_on_the_results": {"notes": ["Every transition is moved up by 0.95 eV, which makes the least direct gap 2.27 eV, as in HSE06. The band gap in HSE06 is 2.11 eV, and without phonons nothing is absorbed between the two.", "The transition across r²SCAN+U's least direct gap, at M, is weak: its Kane energy 2|p|²/m is 0.01 eV, as a mean over polarisations (0.01 across c and 0.00 along c). The first transition at that point whose mean Kane energy is 1 eV or more lies 2.57 eV higher.", "The polarisations' onsets lie close together: their spread, from where one reaches 1 per μm to where all do, is 0.02 eV.", "Up to 9 eV, the mean ε₂, smoothed by 0.1 eV, has peaks of 2.9 at 3.3 eV, 7.2 at 4.9 eV and 1.8 at 7.1 eV.", "The mean index rises by 0.0678 from 656 to 486 nm, for an Abbe number of 19.2, which doesn't count, since the crystal absorbs at or near those wavelengths.", "Sunlight (AM1.5G) offers 12.2 mA/cm² above the band gap of 2.11 eV, of which a film 500 nm thick on a mirror, with no reflection at its front, absorbs 9.1 by direct transitions. With only the radiative loss of a perfect absorber with that gap, a film's efficiency would be 15.2%.", "The remaining notes are on the crystal's structure and ground state.", "The magnetic order is undecided, since the lowest states are too close to rank with confidence.", "The gap depends on the order: in r²SCAN+U and on the same k-points, another state, with opposed spins and no net moment, has a gap that is 0.14 eV wider."]}, "run_times": {"this_property": ["HSE06 single point with band energies (9 atoms, 4×4×4 k-mesh, bands at 4 k-points, spin-polarised): 55 s on 16 vCPUs (Intel Xeon).", "r²SCAN+U single point with independent-particle optics (9 atoms, 288 k-points, 80 bands, k·p interpolation between the k-points, spin-polarised): 3.9 min on 4 vCPUs (Intel Xeon).", "r²SCAN+U single point with independent-particle optics (9 atoms, 288 k-points, 1 k-point for the optics, 19 empty bands, spin-polarised): 2.1 min on 4 vCPUs (Intel Xeon).", "Together these used 39 vCPU-minutes."]}}